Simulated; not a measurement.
{"formula": "CeN", "space_group": "Fm-3m", "property": "the f ion's valence, multiplet and levels, and the gap that they leave", "method": {"name": "the Hubbard-I limit, starting from the crystal as relaxed in r²SCAN", "program": "Elk 10.2.4; Quantum ESPRESSO 7.5 for the free ion's tabulated level and orbital", "run_in": "PBEsol", "as_run": ["Hubbard-I limit, from all-electron PBEsol without spin in Elk, with Ce's 4f electrons held in its core. The model omits their mixing with the bands, and their crystal field. The count is changed on every Ce at once, so a dilute one's levels may differ."], "by_quantity": ["band gap: PBEsol with Hubbard-I f levels", "effective moment of the f ion: the free ion's multiplets, at 300 K", "position of the lowest empty 4f level, valence of the f ion: Hubbard-I limit"], "in_general": "All-electron PBEsol holds the f electrons in the core. Half an electron more or fewer gives the energy to gain or lose one. The free ion's multiplets are added, scaled to the lanthanides' measured spectra and ionisation energies (NIST). Mixing, crystal field and relaxation are left out. The loss energy is within 0.4 eV of EuO's and Ce₂O₃'s measured gaps, the gain energy 1 eV under Eu₂O₃'s (arXiv:1203.6771, cond-mat/0503667). Elk gives the crystal's levels, Quantum ESPRESSO the free ion's level and orbital, and TRIQS its multiplets. Our own scripts integrate the orbital's repulsion, add these up and choose the valence.", "caveats": ["The f level, and any gap that it sets, moves by about 0.3 eV with the size of the sphere in which the f electrons are held."]}, "notes": ["Hubbard-I limit, from all-electron PBEsol without spin in Elk, with Ce's 4f electrons held in its core. The model omits their mixing with the bands, and their crystal field. The count is changed on every Ce at once, so a dilute one's levels may differ."], "values": {"f_ion's_valence_in_the_Hubbard-I_limit": 3, "energy_to_lift_an_f_electron_into_the_empty_bands_in_the_Hubbard-I_limit_in_eV": 1.1, "energy_to_bring_an_electron_from_the_filled_bands_into_the_f_shell_in_the_Hubbard-I_limit_in_eV": 5.8, "gap_in_the_Hubbard-I_limit_where_it_is_zero_or_a_4f_level_sets_it_in_eV": 0, "PBEsol_gap_of_the_bands_other_than_f_at_the_valence_in_the_Hubbard-I_limit_in_eV": 0, "free_f_ion's_effective_moment_at_300_K_in_μB": 2.6}, "structure": {"cell": {"a": 5.08}, "sites": [["Ce", "4a", 0, 0, 0], ["N", "4b", 0.5, 0.5, 0.5]], "relaxed_in": "r²SCAN", "starting_structure": "a measured one from the Crystallography Open Database"}, "notes_on_the_results": {"notes": ["Ce is trivalent here, with one 4f electron. For each Ce, it would cost 1.1 eV to lift one into the empty bands and 5.8 eV to bring one in from the filled bands.", "With trivalent Ce, the other bands are metallic in PBEsol, and the 4f levels lie those distances below and above the Fermi level.", "Before rounding, the two costs add up to 6.8 eV. Of that, −0.7 eV comes from Hund's rules and spin–orbit coupling. The other 7.5 eV is mostly the screened repulsion U between evenly spread 4f electrons, and partly the Fermi level's shift as the other bands fill or empty.", "The free ion's ground multiplet is ²F5/2, with g = 0.86 and a saturated moment of 2.1 μB, and the next lies 275 meV higher. Its effective moment at 300 K is 2.6 μB.", "Leaving the ion in an excited multiplet gives further strong peaks, which cost up to 2.2 eV more in inverse photoemission.", "In a metal, cerium's 4f electron mixes with the bands, which screens its moment, the more so the shallower its level lies."]}, "run_times": {"this_calculation": ["Elk, PBEsol all-electron ground state with f electrons in the core, 3 runs (2 atoms): 11 to 13 s each on 4 vCPUs (AMD EPYC), summing to 37 s."]}}